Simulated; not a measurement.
{"formula": "TiTaCo2Ir2Zn2", "space_group": "P-4m2", "property": "relaxed structure and formation energy", "method": {"name": "r²SCAN", "program": "dft", "known_error": "On magnetic metals in our tests, it missed measured formation enthalpies by 0.08 eV per atom and volumes by 2% on average. Its competing phases and elements may have used any of our builds. Put on one zero, their energies agreed within 0.13 meV per atom in nine of ten, but about one magnetic run in fifty ended in another state."}, "notes": ["A learned potential took the relaxation's first steps, and DFT finished it. No distortion of lower symmetry was looked for, except any that an order of spins or orbitals brings, so the crystal may be unstable against one.", "The values with spin–orbit coupling rest on a further run, with no atom moved and the spins started along c. All the others leave it out.", "The hull is built from a list of measured and predicted phases of these elements, in the same method. Most of those were relaxed by a learned potential and then loosely by DFT, which in a few left the potential's cell as it was.", "In our tests the cohesive energies of 22 transition metals missed by 0.4 eV per atom on average, and a compound carries its elements' errors in proportion.", "The states at the Fermi level are averaged over about 0.1 eV.", "A label such as Zn1 counts that element's sites, in the structure's order.", "Our list of phases has no other structure of this formula, so none was compared.", "r²SCAN puts the magnetic metals Cr, Fe and Co too low in energy beside many of their compounds, so one that has been made can seem unstable, most of all where that element is among its competing phases. In our tests, the formation energies of CoSb, Co₂P, Zr₂Co, HfCo₂, FeGe, FeSi and Cr₃Si lay about 0.1 to 0.2 eV per atom above measured ones, but those of Pt's alloys with Cr or Fe (CrPt₃, FePt, FePt₃ and Fe₃Pt) lay about as far below.", "r²SCAN can give a metal moments that are too large, or that the real one lacks, and can choose the wrong order."], "structure": {"cell": {"a": 4.266, "c": 6.027}, "sites": [["Ti", "1a", 0, 0, 0], ["Ta", "1c", 0.5, 0.5, 0.5], ["Co", "2g", 0, 0.5, 0.2464], ["Ir", "2g", 0, 0.5, 0.752], ["Zn", "1b", 0.5, 0.5, 0], ["Zn", "1d", 0, 0, 0.5]], "relaxed_in": "r²SCAN", "before_relaxation": {"source": "a calculated one from the Open Quantum Materials Database", "space_group": "P-4m2", "cell": {"a": 4.279, "c": 6.021}, "sites": [["Ti", "1a", 0, 0, 0], ["Ta", "1c", 0.5, 0.5, 0.5], ["Co", "2g", 0, 0.5, 0.2468], ["Ir", "2g", 0, 0.5, 0.7539], ["Zn", "1b", 0.5, 0.5, 0], ["Zn", "1d", 0, 0, 0.5]]}}, "values": {"formation_energy_eV_per_atom": -0.506, "energy_above_hull_meV_per_atom": 2, "cohesive_energy_eV_per_atom": 5.42, "band_gap_eV": 0.0, "states_at_fermi_level_per_eV_per_atom": 0.28, "unenhanced_sommerfeld_coefficient_mJ_per_K2_per_mol_of_atoms": 0.66, "density_g_per_cm3": 13.05, "volume_Å3_per_atom": 13.71, "magnetic_order": "antiferromagnetic", "kind_of_order_is_decided_in_this_method": true, "net_moment_μB_per_formula_unit": 0.0, "formation_energy_with_spin_orbit_eV_per_atom": -0.503, "band_gap_with_spin_orbit_eV": 0.0, "states_at_fermi_level_with_spin_orbit_per_eV_per_atom": 0.3, "dimensions_of_bonding": 3, "is_polar": false, "nearest_neighbours_Å": {"Co–Zn": 2.6, "Ir–Zn": 2.6, "Ti–Co": 2.6, "Ti–Ir": 2.6, "Ta–Ir": 2.62}, "neighbours": {"Ti": "4 Co at 2.60 Å, 4 Ir at 2.60 Å and 6 Zn (2 at 3.01 and 4 at 3.02 Å)", "Ta": "4 Ir at 2.62 Å, 4 Co at 2.62 Å and 6 Zn (2 at 3.01 and 4 at 3.02 Å)", "Co": "2 Ti at 2.60 Å, 4 Zn (2 at 2.60 and 2 at 2.62 Å), 2 Ta at 2.62 Å and 6 Ir (1 at 2.98, 4 at 3.02 and 1 at 3.05 Å)", "Ir": "2 Ti at 2.60 Å, 4 Zn (2 at 2.60 and 2 at 2.62 Å), 2 Ta at 2.62 Å and 6 Co (1 at 2.98, 4 at 3.02 and 1 at 3.05 Å)", "Zn1": "4 Co at 2.60 Å, 4 Ir at 2.60 Å, 2 Ta at 3.01 Å and 4 Ti at 3.02 Å", "Zn2": "4 Ir at 2.62 Å, 4 Co at 2.62 Å, 2 Ti at 3.01 Å and 4 Ta at 3.02 Å"}, "lowest_mixture_of_other_formulas": [{"formula": "TaCo2Zn", "space_group": "Fm-3m", "share_of_atoms": 0.5, "formation_energy_eV_per_atom": -0.216, "structure_is_from": "the Materials Project"}, {"formula": "TiIr2Zn", "space_group": "Fm-3m", "share_of_atoms": 0.5, "formation_energy_eV_per_atom": -0.801, "structure_is_from": "the Materials Project"}], "energy_above_that_mixture_meV_per_atom": 2}, "notes_on_the_results": {"notes": ["The formation energy is relative to ω-Ti (lower in r²SCAN than its usual form), bcc Ta, ferromagnetic fcc Co (lower in r²SCAN than its usual form), fcc Ir and hcp Zn.", "Its electrons could fill whole bands, but these overlap the next by at least 1.50 eV."]}, "run_times": {"relaxation_and_ground_state": ["The learned potential PET-OMat, first guess at the structure, which DFT may not use (8 atoms): 10 s on 4 vCPUs (Intel Xeon).", "r²SCAN single point, 9 runs: from 11 s (8 atoms, 392 k-points, light settings) to 42 s (8 atoms, 768 k-points, spin-polarised) on 4 vCPUs (AMD EPYC), summing to 4.0 min.", "r²SCAN single point, 7 runs (spin-polarised): from 15 s (16 atoms, 200 k-points, light settings) to 49 s (16 atoms, 392 k-points) on 16 vCPUs (AMD EPYC), summing to 3.3 min.", "r²SCAN relaxation, 4 runs (spin-polarised): from 14 s (8 atoms, 360 k-points, 4 steps) to 62 s (16 atoms, 392 k-points, 5 steps) on 16 vCPUs (AMD EPYC), summing to 2.2 min.", "r²SCAN single point with band energies (16 atoms, 392 k-points, bands at 184 k-points, spin-polarised): 70 s on 16 vCPUs (AMD EPYC).", "r²SCAN single point with density of states (16 atoms, 5×5×5 k-mesh, 10×10×10 k-mesh for the density of states, spin-polarised): 62 s on 16 vCPUs (AMD EPYC).", "r²SCAN+SOC single point with density of states (16 atoms, 5×5×5 k-mesh, 10×10×10 k-mesh for the density of states): 2.3 min on 16 vCPUs (AMD EPYC).", "Together these used 3.0 vCPU-hours."]}}